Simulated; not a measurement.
{"formula": "YFeO3", "space_group": "Pnma", "property": "refractive index and optical absorption", "method": {"name": "r²SCAN+U by independent particles, moved to HSE06's gap, without excitons, local fields, phonons or spin–orbit coupling", "program": "dft", "known_error": "We have no test on magnets, and in our tests on 54 other crystals with direct gaps over 1.2 eV, it missed the refractive index measured below the gap by 3% on average."}, "notes": ["In a magnet one shift for all transitions is crude, and those within an ion's own shell, which colour many such crystals, are missing.", "The onsets share the error of HSE06's gap. In our tests on 44 magnetic insulators of 3d metals, HSE06 missed the measured gap, mostly an edge of absorption, by 0.7 eV on average, and was usually too wide.", "Coordinates of k are in the reciprocal axes of the conventional cell.", "The remaining notes are on the crystal's structure and ground state.", "In our tests on oxides, the gap in r²SCAN with a U missed measured ones by 0.5 eV on average, and was about as often too wide as too narrow.", "r²SCAN+U can choose the wrong magnetic order, or give one to a crystal that really has none."], "structure": {"cell": {"a": 5.601, "b": 7.629, "c": 5.285}, "sites": [["Y", "4c", 0.0687, 0.25, 0.4811], ["Fe", "4a", 0, 0, 0], ["O", "4c", 0.459, 0.25, 0.6127], ["O", "8d", 0.1958, 0.558, 0.6929]], "relaxed_in": "r²SCAN+U (U = 2.5 eV on Fe)", "starting_structure": "a measured one from the Crystallography Open Database"}, "values": {"refractive_index_at_long_wavelengths": 2.17, "electronic_permittivity": 4.72, "refractive_index_at_589_nm": 2.25, "refractive_index_at_589_nm_by_polarisation": {"along a": 2.28, "along b": 2.22, "along c": 2.26}, "birefringence_at_long_wavelengths": 0.047, "birefringence_at_589_nm": 0.054, "abbe_number": 19, "onset_of_direct_absorption_at_1_per_μm_eV": 3.74, "onset_above_band_gap_eV": 0.08, "onset_of_direct_absorption_at_10_per_μm_eV": 3.95, "direct_absorption_at_589_nm_per_μm": 0, "efficiency_of_an_ideal_solar_cell_0.5_μm_thick_by_direct_absorption_percent": 0.5}, "measured": ["The measured optical gap is 2.42 eV, assuming a direct gap, at an unstated temperature, from a Tauc plot of absorption, on a nanopowder, taken here to be of the form with space group Pnma (Wang and Wang, Materials, 2019).", "A measured optical gap includes the effect of vibrations, which usually narrow it, by as much as 1 eV in the widest gaps. The exciton's binding lowers it too, and only some calculations include that. It can lie above a calculated one where the gap is indirect or forbidden, or where it is read from a Tauc plot, which depends on the kind of transition that is assumed.", "Measured: size of the birefringence 0.034 (single crystal, n_a - n_b, light along c, wavelengths 1100-1800 nm; later compensator data somewhat smaller, polarization rotation spectrum)."], "ground_state": {"method": "r²SCAN+U", "program": "dft", "energy_above_hull_meV_per_atom": 0, "magnetic_order": "antiferromagnetic"}, "notes_on_the_results": {"notes": ["Every transition is moved up by 0.97 eV, which makes the least direct gap 3.66 eV, as in HSE06. That is also its band gap.", "The transition across r²SCAN+U's least direct gap, at the zone-boundary point k = (0, 0.5, 0.5), is weak: its Kane energy 2|p|²/m is 0.15 eV, as a mean over polarisations (0.00 along a, 0.41 along b and 0.03 along c). The first transition at that point whose mean Kane energy is 1 eV or more lies 1.27 eV higher.", "Some polarisation reaches 1 per μm at 3.69 eV, and at 3.87 eV all of them do, a spread of 0.18 eV. By axis, it is first reached at 3.74 eV along a, 3.69 eV along b and 3.87 eV along c.", "Up to 11 eV, the mean ε₂, smoothed, has peaks of 3.4 at 4.2 eV, 7.7 at 5.1 eV and 5.5 at 9.1 eV."]}, "run_times": {"this_property": ["HSE06 single point with band energies (20 atoms, 32 k-points, bands at 1 k-point, spin-polarised): 1.7 min on 16 vCPUs (AMD EPYC).", "r²SCAN+U single point with independent-particle optics, 2 runs (20 atoms, 180 k-points, spin-polarised): 29 s (1 k-point for the optics, 70 empty bands) and 15 min (93 empty bands) on 16 vCPUs (AMD EPYC).", "Together these used 4.7 vCPU-hours."]}}